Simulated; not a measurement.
{"formula": "SiO2", "space_group": "P4_12_12", "property": "Pockels effect", "method": {"name": "r²SCAN perturbation theory for χ⁽²⁾, the Raman tensors, the Born charges and the vibrations at Γ, in a clamped cell at 0 K and at low optical frequency", "program": "The DFT code, with our own scripts for combining those by Veithen, Gonze and Ghosez's formula", "known_error": "In our tests on ten bulk crystals with gaps over 1.5 eV in r²SCAN, a main entry was typically 16% from the measured one and 0.6 to 1.3 times it, but three or four times off against films of AlN and GaN, and other entries were rougher."}, "notes": ["r is in Voigt's notation, with x, y and z along a, b and c. Symmetry gives the entries that aren't listed, and all change sign in the inverted crystal.", "Each largest value is over all polarisations of the light and directions of the field. The field's sense, which isn't given, is the one that makes r positive, and its parts' signs follow that.", "A field E changes the refractive index n by −n³rE/2.", "The remaining notes are on the crystal's structure and ground state.", "A real form can lie above another if it is made at high pressure or temperature. DFT can also misrank two forms, as r²SCAN puts rutile above anatase, and hcp Co above bcc.", "The gap in r²SCAN is typically 20 to 30% too narrow, by our tests."], "caution": "The crystal's structure or ground state is in some doubt; see the notes after the results.", "values": {"largest_r_pm_per_V": 0.04, "largest_n3r_pm_per_V": 0.14, "largest_n3r_over_the_permittivity_along_the_field_pm_per_V": 0.04, "of_the_largest_r": {"light_polarised": "at θ = 46° from z, at any φ", "field": "at θ = 90° from z and at the light's φ plus 90°", "electrons_part_pm_per_V": 0.0, "ions_part_pm_per_V": 0.04, "clamped_permittivity_along_the_field": 3.99, "vibrations_that_give_most": [{"frequency_cm-1": 273, "part_pm_per_V": 0.04, "kinetic_energy": "100% on O"}, {"frequency_cm-1": 470, "part_pm_per_V": 0.03, "kinetic_energy": "71% on O and 29% on Si"}, {"frequency_cm-1": 1085, "part_pm_per_V": -0.02, "kinetic_energy": "77% on O and 23% on Si"}]}, "r_pm_per_V": {"r41": 0.04}, "electrons_parts_pm_per_V": {"r41": 0.0}, "ions_parts_pm_per_V": {"r41": 0.04}, "refractive_indices_for_light_polarised": {"across c": 1.484, "along c": 1.481}}, "measured": ["The measured refractive index is 1.484, for light polarised along c (Swanson and Tatge, 1953).", "The measured refractive index is 1.486, for light polarised in the basal plane (Swanson and Tatge, 1953).", "An index that is measured with visible or near-infrared light lies above its long-wavelength limit, and the more so the nearer the light is to the gap.", "Measured: refractive index 1.487 (at 589 nm, in the basal plane).", "Measured: refractive index 1.513 (keatite, at 589 nm, along c).", "Measured: refractive index 1.487 (low-temperature cristobalite (tetragonal), at 589 nm, in the basal plane).", "Measured: refractive index 1.484 (low-temperature cristobalite (tetragonal), at 589 nm, along c)."], "structure": {"cell": {"a": 4.984, "c": 6.926}, "sites": [["Si", "4a", 0.1982, 0.1982, 0], ["O", "8b", 0.1081, 0.7616, 0.4309]], "relaxed_in": "r²SCAN", "starting_structure": "a measured one from the Crystallography Open Database"}, "ground_state": {"method": "r²SCAN", "program": "dft", "energy_above_hull_meV_per_atom": 7, "magnetic_order": "none"}, "notes_on_the_results": {"notes": ["The electrons' response keeps r²SCAN's own gap, which is about 6.3 eV on its k-mesh, though a mesh can miss the band edges. The cell is clamped, as above its acoustic resonances, so the part that a piezoelectric strain adds is left out.", "The product n³r is largest for about the same light and field as r.", "The ratio of n³r to the clamped permittivity along the field is largest for about the same light and field as r.", "The remaining notes are on the crystal's structure and ground state.", "The crystal lies 7 meV per atom above another structure of this formula, a measured one (COD 9005017) in space group P3_221."]}, "run_times": {"this_property": ["r²SCAN DFPT Raman tensors and χ⁽²⁾ with their ground state (12 atoms, 48 k-points, 48-point k-mesh for the density and further k-points of its own for the field's response): 15 s on 16 vCPUs (AMD EPYC).", "r²SCAN DFPT Γ-point phonons, permittivity and Born charges with their ground state (12 atoms, 64 k-points, 64-point k-mesh for the density and further k-points of its own for the field's response): 19 s on 16 vCPUs (AMD EPYC).", "Together these used 9.1 vCPU-minutes."]}}